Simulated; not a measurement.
{"formula": "Zn2Mn3O8", "space_group": "C2/m", "property": "band gap and magnetic moments under pressure", "method": {"name": "r²SCAN+U (U = 1.7 eV on Mn), from cells of slightly less and more volume with the shape and atoms relaxed, at 0 K", "program": "dft", "known_error": "In our tests of r²SCAN on nine mostly stiff crystals without moments, the gap's dE/d ln V was on average 1.0 eV from the measured one and its dE/dP 7 meV per GPa, though a soft crystal's error per GPa can be many times that, and those tests say nothing of a magnet's slopes."}, "notes": ["The remaining notes are on the crystal's structure and ground state.", "In our tests on oxides, the gap in r²SCAN with a U missed measured ones by 0.5 eV on average, and was about as often too wide as too narrow.", "r²SCAN+U can choose the wrong magnetic order, or give one to a crystal that really has none."], "caution": "The crystal's structure or ground state is in some doubt; see the notes after the results.", "values": {"gap_slope_with_pressure_meV_per_GPa": 21.1, "gap_slope_with_log_volume_eV": -3.41, "least_direct_gap_slope_with_log_volume_eV": -3.37, "log_moment_slope_with_log_volume": 0.44, "hydrostatic_bulk_modulus_GPa": 161}, "structure": {"cell": {"a": 9.71, "b": 5.685, "c": 4.921, "beta": 101.6}, "sites": [["Zn", "4i", 0.2929, 0, 0.9021], ["Mn", "2a", 0, 0, 0], ["Mn", "4h", 0, 0.2551, 0.5], ["O", "4i", 0.1007, 0, 0.3684], ["O", "4i", 0.3943, 0, 0.6003], ["O", "8j", 0.115, 0.227, 0.865]], "relaxed_in": "r²SCAN+U (U = 1.7 eV on Mn)", "starting_structure": "a calculated one from the Open Quantum Materials Database"}, "ground_state": {"method": "r²SCAN+U", "program": "dft", "energy_above_hull_meV_per_atom": 10, "band_gap_eV": 1.76, "magnetic_order": "ferromagnetic", "kind_of_order_is_decided_in_this_method": false}, "notes_on_the_results": {"notes": ["With 2% less and more volume (steps of 0.02 in ln V), and the shape and atoms relaxed, in the same magnetic order, the pressure changes by +3.38 and −3.07 GPa, which is a bulk modulus of 161 GPa. Each 1% of volume changes a by 0.46%, b by 0.28% and c by 0.26%, and the angles too.", "The r²SCAN+U gap changes by +68 meV when squeezed and by −68 meV when stretched, so dE/d ln V is −3.41 eV and dE/dP is 21.1 meV per GPa.", "The least direct gap changes by +67 meV when squeezed and by −68 meV when stretched, so its dE/d ln V is −3.37 eV and its dE/dP is 20.9 meV per GPa.", "The integral of the spin density's size, which is 0.76 μB per atom, changes by −0.85% when squeezed and by +0.91% when stretched, so d ln m/d ln V is 0.44. The net moment doesn't change.", "The remaining notes are on the crystal's structure and ground state.", "The crystal lies 10 meV per atom above another structure of this formula, one built by analogy with a form of Co₂Mn₃O₈, in space group Pmn2_1.", "The magnetic order is undecided, since the lowest states are too close to rank with confidence.", "The gap depends on the order: in r²SCAN+U and on the same k-points, another state, with opposed spins and no net moment, has a gap that is 0.11 eV wider."]}, "run_times": {"this_property": ["r²SCAN+U relaxation in a fixed cell, 7 runs (13 atoms, 288 k-points, spin-polarised): from 15 s (3 steps) to 37 s (4 steps) on 16 vCPUs (AMD EPYC), summing to 3.2 min.", "r²SCAN+U single point with band energies, 3 runs (13 atoms, 288 k-points, bands at 82 k-points, spin-polarised): 13 to 18 s each on 16 vCPUs (AMD EPYC), summing to 47 s.", "Together these used 64 vCPU-minutes."]}}